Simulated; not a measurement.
{"formula": "BaSrNi3", "space_group": "P3m1", "property": "magnetocrystalline anisotropy and orbital moments", "method": {"name": "r²SCAN with spin–orbit coupling, in the projected form, by second variation, summed by tetrahedra", "program": "dft", "known_error": "On 20 ferromagnetic metals in our tests, given their measured structures and orders, it had the measured easy direction for 16 and the anisotropy constant within a factor of two for 10, but another order can reverse its sign. r²SCAN has no unique form for spins that can tilt. On 60 random magnets with small cells, in the DFT code but with smearing, older PAW data and coarser k-meshes, the spin–orbit part in its multicollinear form, which we trust less, differed from the projected form's by a median of 21%, and had the other sign for 6. In the projected form, second variation came within 10% of self-consistent runs for 56 of the 58 of those that had both."}, "notes": ["The anisotropy is for 0 K, and includes the dipolar energy. We haven't tested the orbital moments against measurements.", "An element's sites are numbered as they come in the structure."], "caution": "The crystal's structure or ground state is in some doubt; see the notes after the results.", "values": {"anisotropy_constant_MJ_per_m3": 0.027, "anisotropy_energy_meV_per_magnetic_atom": 0.0071, "easy_axis": "c", "direction_is_clear_of_the_k_point_error": false, "orbital_moments_μB": {"spins along c": {"Ni1": 0.021, "Ni2": 0.016, "Ni3": 0.041}, "spins along a": {"Ni1": 0.015, "Ni2": 0.013, "Ni3": 0.026}}}, "structure": {"cell": {"a": 4.097, "c": 8.905}, "sites": [["Ba", "1a", 0, 0, 0], ["Sr", "1b", "1/3", "2/3", 0.4537], ["Ni", "1a", 0, 0, 0.6895], ["Ni", "1b", "1/3", "2/3", 0.7598], ["Ni", "1c", "2/3", "1/3", 0.7192]], "relaxed_in": "r²SCAN+rVV10", "starting_structure": "a calculated one from the Open Quantum Materials Database"}, "ground_state": {"method": "r²SCAN+rVV10", "program": "dft", "energy_above_hull_meV_per_atom": 5, "magnetic_order": "ferromagnetic", "kind_of_order_is_decided_in_this_method": false}, "notes_on_the_results": {"notes": ["Spin–orbit coupling is added to the collinear state by second variation. In r²SCAN the spin moments within atomic spheres are Ni1 0.23, Ni2 0.18, Ni3 0.38 μB.", "The easy axis comes out as c. Spins at right angles to it, along a, cost 0.0071 meV per magnetic atom more, so K = 0.0266 MJ/m³, to within about 0.0367 from the k-points and how they are summed. K is too near its error, so which direction is easier isn't settled.", "In meV per magnetic atom, the energy along a less that along c is made of +0.0098 from spin–orbit coupling in second variation with smearing, −0.0012 from removing the smearing and −0.0015 from the dipolar fields between the atoms (without a sample's shape). Half the change in each element's spin–orbit energy is Ba +0.0005, Sr −0.0018, Ni +0.0109. That splits what two elements cause together equally between them, and would add up to the first part if second order were exact.", "Orbital moments are means over a site's atoms, projected on orthogonalised (Löwdin) atomic orbitals, in second variation, and positive where parallel to the atom's spin.", "The dipolar part is summed over the spin density of the run without spin–orbit coupling. It leaves out each atom's field on itself, taking an atom to be all the points that lie nearest to it. With touching spheres as the atoms, it would be −0.0016 meV per magnetic atom, in place of −0.0015.", "In its projected form, r²SCAN sees the spin density only along the direction that is being tested, so a tilt of the spins away from that direction has no exchange field.", "The finest k-mesh has 3,240 points. The directions' energies are summed on it by tetrahedra, which have no smearing but converge more slowly with the k-mesh. The density, the spin and orbital moments and the elements' shares have a Gaussian smearing of 0.1 eV. The PAW data and the cutoff, of 528 eV, are the defaults of the DFT code.", "The remaining notes are on the crystal's structure and ground state.", "The magnetic order is undecided, since the lowest states are too close to rank with confidence. DFT often gives a metal weak moments that the real one lacks, so this one's may not be real."]}, "run_times": {"this_property": ["r²SCAN single point (5 atoms, 405 k-points, spin-polarised): 42 s on 4 vCPUs (Intel Xeon).", "NumPy and SciPy, dipolar sum over the spin density: 5 s on 4 vCPUs (Intel Xeon).", "r²SCAN single point with force-theorem magnetic anisotropy, continued from the converged state (5 atoms, 405 k-points, 3,240-point k-mesh for the non-self-consistent bands, spin-polarised): 4.0 min on 4 vCPUs (Intel Xeon).", "Together these used 19 vCPU-minutes."]}}